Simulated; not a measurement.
{"formula": "Al2(PO4)(OH)3", "space_group": "C2/m", "property": "effective masses", "method": {"name": "r²SCAN without spin–orbit coupling or phonons, as the bare bands' conductivity masses, averaged over each edge's carriers at 300 K", "program": "The DFT code and BoltzTraP2 26.3.1", "known_error": "We have no test on bands as narrow as its holes', whose masses depend strongly on the functional, and whose real carriers often hop as small polarons, while in our tests the electrons' masses of 12 semiconductors were 8% off HSE06's."}, "notes": ["A carrier's mass is the harmonic mean over directions.", "The distance to the next band is the least at one k-point, among the states within 0.1 eV of the edge.", "The remaining notes are on the crystal's structure and ground state.", "The gap in r²SCAN is typically 20 to 30% too narrow, by our tests."], "structure": {"cell": {"a": 13.173, "b": 8.016, "c": 5.071, "beta": 112.35}, "sites": [["Al", "4g", 0, 0.1989, 0], ["Al", "4i", 0.1868, 0, 0.9735], ["H", "4i", 0.1309, 0, 0.3977], ["H", "8j", 0.1037, 0.2497, 0.6786], ["P", "4i", 0.3508, 0, 0.6226], ["O", "4i", 0.0864, 0, 0.1949], ["O", "4i", 0.2549, 0, 0.7244], ["O", "4i", 0.3028, 0, 0.2943], ["O", "8j", 0.0801, 0.3423, 0.2855], ["O", "8j", 0.105, 0.1813, 0.8367]], "relaxed_in": "r²SCAN", "starting_structure": "a calculated one from the Materials Project"}, "values": {"electron_mass_mₑ": 0.5, "electron_masses_by_direction_mₑ": {"at 12° from [10−1]": 0.51, "across that direction": 0.49}, "electron_density_of_states_mass_mₑ": 0.49, "effective_density_of_conduction_states_at_300_K_per_cm3": 8.6e+18, "conduction_bottom_at": "Γ", "distance_to_the_next_conduction_band_eV": 2.97, "hole_mass_mₑ": 3.9, "hole_masses_by_direction_mₑ": {"along b": 2.1, "at 8° from a": 3.9, "at 8° from the normal to the ab plane": 25}, "hole_density_of_states_mass_mₑ": 7.5, "effective_density_of_valence_states_at_300_K_per_cm3": 5.1e+20, "valence_top_at": "Γ", "distance_to_the_next_valence_band_eV": 0.01}, "ground_state": {"method": "r²SCAN", "program": "dft", "energy_above_hull_meV_per_atom": 0, "magnetic_order": "none"}, "run_times": {"this_property": ["r²SCAN single point with band energies, 5 runs (26 atoms, 36 k-points): from 10 s (bands at 66 k-points) to 22 s (bands at 320 k-points) on 16 vCPUs (AMD EPYC), summing to 81 s.", "r²SCAN single point with band energies (26 atoms, 36 k-points, bands at 1 k-point): 8 s on 4 vCPUs (AMD EPYC).", "BoltzTraP2, band interpolation and Boltzmann transport (26 atoms, 6 bands, 577 irreducible k-points): 5 s on 4 vCPUs (Intel Xeon).", "Together these used 22 vCPU-minutes."]}}